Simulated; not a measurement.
{"formula": "CsRuO4", "space_group": "I4_1/a", "property": "band gap", "method": {"name": "HSE06, without phonons or spin–orbit coupling", "program": "dft", "known_error": "In our one test on a magnet of a 4d or 5d metal HSE06's gap was about 2 eV wider than the measured one, and in 44 magnetic insulators of 3d metals it missed by 0.7 eV on average."}, "notes": ["Whether the gap is direct is judged in the zone of the magnetic cell, which is twice as large as the crystal's primitive cell and folds its bands.", "An atomic sphere holds only a third to three quarters of a 4d or 5d ion's spin.", "The remaining notes are on the crystal's structure and ground state.", "r²SCAN can choose the wrong magnetic order, or give one to a crystal that really has none."], "caution": "Some of these results are doubtful; see the notes after them.", "structure": {"origin_choice": 2, "cell": {"a": 5.866, "c": 14.602}, "sites": [["Cs", "4a", 0, 0.25, 0.125], ["Ru", "4b", 0, 0.25, 0.625], ["O", "16f", 0.0439, 0.0067, 0.6888]], "relaxed_in": "r²SCAN", "starting_structure": "a guess, made by putting other elements into another crystal's structure, and relaxing or resizing it with learned potentials"}, "values": {"band_gap_eV": 1.61, "gap_type": "indirect", "least_direct_gap_eV": 1.64, "sizes_of_the_largest_moments_within_atomic_spheres_μB": {"Ru": 0.38}}, "ground_state": {"method": "r²SCAN", "program": "dft", "energy_above_hull_meV_per_atom": 0, "band_gap_eV": 0.21, "magnetic_order": "antiferromagnetic"}, "notes_on_the_results": {"notes": ["HSE06 can hold up moments and open a false gap in a compound of a 4d or 5d metal that is really a metal, as many ruthenates and molybdates are.", "The remaining notes are on the crystal's structure and ground state.", "The crystal's relaxation moved far from the starting structure.", "The ground state leaves out spin–orbit coupling, which is strong on Ru, and can change or remove the moments, and with them the order and any gap."]}, "run_times": {"this_property": ["HSE06 single point with band energies, 2 runs (24 atoms, 3×3×3 k-mesh, spin-polarised): 86 s (bands at 10 k-points) and 2.7 min (bands at 9 k-points) on 32 vCPUs (Intel Xeon)."]}}